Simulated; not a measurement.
{"material": "amorphous Zr₃₂Ta₂₇Al₂₆Hf₁₅ oxide", "nominal_atomic_percent": {"Al": 8.65, "Hf": 4.99, "O": 66.72, "Ta": 8.99, "Zr": 10.65}, "how_its_cells_were_made": "The learned potential PET-MAD-S 1.6 cooled 6 melts of about 102 atoms (starting temperature 4200 to 4500 K) at 92 to 99 K/ps, with its pressure corrected to DFT's, to 45% of their starting temperature, and then to 300 K in a few ps. VASP, in r²SCAN+rVV10 without spin, then relaxed each glass's atoms and volume at 0 K. Springs kept the hot anions from pairing. So fast a quench leaves more disorder than a real glass has, and the composition may really crystallise or unmix.", "cell": "Number 2 of 6. One cell's values scatter about the glass's.", "atoms_in_the_cell": {"Al": 9, "Hf": 5, "O": 68, "Ta": 9, "Zr": 11}, "structure": {"method": "A learned potential's quench, last relaxed in r²SCAN+rVV10 by our DFT code.", "cubic_cell_side_angstrom": 10.675, "positions_angstrom": {"Al": [[2.65, 10.36, 7.6], [9.5, 5.9, 1.25], [6.49, 8.9, 8.38], [4.29, 7.83, 2.7], [3.12, 10.31, 3.94], [5.16, 9.08, 5.63], [7.7, 3.26, 0.71], [2.91, 2.73, 8.61], [8.83, 7.21, 9.08]], "Hf": [[6.64, 7.01, 0.91], [0.72, 5.35, 7.4], [6.59, 6.4, 6.45], [8.25, 7.97, 4.05], [5.24, 1.84, 2.7]], "O": [[2.15, 3.67, 7.32], [2.46, 9.99, 9.29], [4.3, 2.98, 5.75], [5.63, 6.67, 2.73], [6.07, 0.19, 2.05], [4.13, 1.02, 4.26], [1.18, 2.01, 1.03], [8.36, 6.42, 10.56], [1.58, 0.68, 6.53], [5.06, 5.25, 7.51], [9.35, 1.85, 10.33], [3.7, 2.9, 2.0], [1.28, 4.5, 0.41], [7.81, 4.89, 7.12], [3.83, 0.72, 0.29], [2.52, 7.52, 2.61], [6.58, 8.34, 10.07], [8.91, 1.9, 7.85], [7.98, 2.41, 5.54], [3.86, 3.65, 9.74], [6.15, 10.63, 5.8], [7.66, 10.23, 8.08], [6.65, 4.78, 1.33], [8.1, 0.4, 3.9], [10.5, 3.92, 8.66], [3.63, 1.32, 7.86], [1.66, 8.97, 0.62], [0.26, 2.83, 3.52], [10.07, 1.05, 5.32], [0.44, 5.37, 2.59], [7.59, 7.48, 7.87], [0.06, 7.17, 0.91], [7.67, 0.0, 0.07], [2.34, 10.58, 2.32], [6.26, 3.2, 3.6], [8.92, 9.24, 5.68], [1.58, 9.63, 4.41], [2.39, 7.0, 9.68], [10.47, 6.73, 8.54], [1.43, 8.87, 7.36], [8.27, 6.41, 2.44], [5.13, 5.95, 10.34], [8.89, 4.17, 3.83], [4.29, 8.96, 4.04], [10.11, 10.66, 7.59], [9.41, 8.83, 9.5], [0.21, 6.21, 5.65], [10.24, 8.08, 3.85], [7.96, 6.18, 4.93], [3.4, 5.19, 1.59], [6.53, 8.11, 5.21], [2.63, 6.13, 7.16], [1.41, 2.0, 9.21], [0.22, 10.56, 10.09], [10.6, 3.75, 6.06], [3.8, 10.08, 6.27], [5.22, 10.07, 8.85], [2.09, 4.49, 4.37], [9.98, 10.25, 2.01], [6.12, 2.06, 7.39], [4.77, 8.44, 1.13], [5.15, 7.95, 7.31], [8.3, 2.06, 2.08], [7.59, 8.78, 2.25], [5.9, 2.59, 0.83], [7.37, 3.51, 9.6], [5.31, 5.5, 4.99], [9.37, 4.14, 0.77]], "Ta": [[7.52, 3.23, 7.81], [0.03, 4.84, 4.39], [2.04, 0.27, 0.37], [9.14, 0.13, 9.34], [4.74, 1.26, 6.3], [9.06, 2.22, 3.98], [8.12, 10.62, 2.0], [0.08, 3.13, 10.38], [4.76, 4.2, 0.59]], "Zr": [[0.32, 2.06, 7.15], [6.83, 5.11, 3.52], [5.46, 10.08, 0.11], [1.96, 6.53, 0.92], [0.84, 8.58, 9.37], [8.15, 0.38, 6.25], [0.25, 9.65, 5.89], [1.83, 3.61, 2.31], [0.8, 8.94, 2.58], [4.11, 6.62, 8.57], [3.6, 4.77, 5.82]]}}, "density": {"method": "The volume that VASP's r²SCAN+rVV10 gave after the learned potential's quench.", "known_error": "It was 4% from the measured density (root mean square) in 45 oxide glasses and dense films.", "g_per_cm3": 6.63}, "thermal_conductivity": {"method": "Calculated by the harmonic theory of Allen and Feldman, in r²SCAN+rVV10 without spin, by our plane-wave PAW DFT code. That relaxed the cell's atoms again at its volume, to 0.003 eV/Å, and found its force constants by perturbation theory, at 500 eV and Γ. They were interpolated to 4×4×4 wavevectors, with the long-ranged forces of the Born charges. A mode's diffusivity sums its couplings to the others by the heat flux, and we gave that sum's delta function a Gaussian's standard deviation of 1.2 meV, which is four spacings of the lower half of the modes. The modes have Bose–Einstein statistics, and the structure is frozen at every temperature. Anharmonicity, the long free paths of sound waves, any electrons' heat and a film's interfaces are left out.", "known_error": "It usually reads low, and it failed its check on films. For about 55 bulk oxide glasses at room temperature, it gave a median 0.8 of the measured value, and 0.65 to 1.1 for eight in ten. About a quarter of those were measured as diffusivities, which we multiplied by our own heat capacities. For 19 oxide and nitride films the median was 0.8 too, but that range was 0.5 to 1.6, and it predicted the changes between one laboratory's films no better than assuming none. In–Zn and In–Ga–Zn oxides read 0.45 to 0.75, and no oxide of Hf or Zr could be checked. Other temperatures are nearly unchecked, and the cold values can be much lower still, as Si₃N₄'s was at 100 K.", "cautions": ["Some of these results are doubtful; see the notes after them."], "at_300_k_w_per_m_k": 0.921, "along_x_y_and_z_at_300_k_w_per_m_k": [0.93, 0.87, 0.962], "by_temperature_w_per_m_k": {"100 K": 0.416, "150 K": 0.6, "200 K": 0.741, "250 K": 0.845, "300 K": 0.921, "400 K": 1.02, "500 K": 1.07, "600 K": 1.11}, "notes_on_the_results": {"cautions": ["In this cell, some interpolated modes away from Γ are imaginary, and are left out."]}}, "dielectric_response": {"method": "Perturbation theory in r²SCAN+rVV10 by our DFT code, on a shifted 2×2×2 mesh, with the ions' part from the harmonic modes at Γ. One soft mode can dominate that part in a cell.", "known_error": "These weren't themselves checked against measurements. In 356 oxide cells both constants were a median 2% above those of a method in VASP, whose static constant erred by about 25% against measured oxides. That one was 1.6 to 1.8 times too high for five of nine films with much La or Zr, and only 0.4 to 0.6 of the four highest measured constants, those of Nb₂O₅, SrTa₂O₆, LaLuO₃ and a bismuth borate.", "electronic_dielectric_constant": 4.28, "static_dielectric_constant": 21.8, "mean_born_charges_e": {"Al": 3.19, "Hf": 4.95, "O": -2.36, "Ta": 5.83, "Zr": 4.99}}, "run_times": ["r²SCAN+rVV10 relaxation, perturbation theory with a field and Allen–Feldman sums in our DFT code (102 atoms): 591 s on 16 vCPUs (AMD EPYC)."]}